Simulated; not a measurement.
{"formula": "BaIr2GaSi", "space_group": "P4/nmm", "property": "Mössbauer parameters", "of": {"nucleus": "193Ir"}, "method": {"name": "r²SCAN", "program": "dft", "known_error": "These runs use's own PAW data, which differ from the ground state's."}, "notes": ["Spin–orbit coupling is left out, which can move the gradients at and beside Ir. In our tests it moved some heavy elements' by next to nothing, and Bi's in Bi₂Se₃ by over half."], "structure": {"origin_choice": 2, "cell": {"a": 4.255, "c": 10.585}, "sites": [["Ba", "2c", 0.25, 0.25, 0.2518], ["Ir", "2a", 0.75, 0.25, 0], ["Ir", "2c", 0.25, 0.25, 0.6383], ["Ga", "2b", 0.75, 0.25, 0.5], ["Si", "2c", 0.25, 0.25, 0.8859]], "relaxed_in": "r²SCAN", "starting_structure": "a guess, made by putting other elements into a known structure and scaling its cell"}, "values": {"sites": {"Ir1": {"isomer_shift_mm_per_s": -0.01, "quadrupole_splitting_mm_per_s": 1.86, "Vzz_1e21_V_per_m2": 12.0, "asymmetry": 0, "Vzz_axis": "along c"}, "Ir2": {"isomer_shift_mm_per_s": 1.13, "quadrupole_splitting_mm_per_s": -4.05, "Vzz_1e21_V_per_m2": -26.3, "asymmetry": 0, "Vzz_axis": "along c (towards a neighbouring Si)"}}, "mean_isomer_shift_mm_per_s": 0.56}, "ground_state": {"method": "r²SCAN", "program": "dft", "energy_above_hull_meV_per_atom": 115, "magnetic_order": "none"}, "notes_on_the_results": {"notes": ["The parameters are for atoms at rest. Velocities are for the γ ray of 73 keV. The splitting has the sign of eQVzz, for the ground level's tabulated quadrupole moment Q of +751 mb (Stone, IAEA, INDC(NDS)-0833, 2021). A site's number counts its element's sites in the structure's order.", "By Löwdin's projections in the DFT code, Ir1's d orbitals hold 8.09 electrons, and dxy + dx²−y² − (dxz + dyz)/2 − dz² is −0.28, with z along the axis of Vzz; Ir2's d orbitals hold 8.21 electrons, and dxy + dx²−y² − (dxz + dyz)/2 − dz² is +0.09, with z along the axis of Vzz. These counts move charge from anions to cations, so they compare only between sites with like neighbours, and to about 0.03 electron. A positive imbalance makes Vzz more positive, but uneven p orbitals, which aren't counted, often outweigh it.", "The isomer shift is against Ir metal, from the density at the nucleus by a straight line that is fitted to the measured shifts of 7 sites. So few sites make the known error itself unsure, and five of them are complex ions, which we calculated in salts of our own choice."]}, "run_times": {"this_property": ["r²SCAN single point with electric field gradients (10 atoms, 2,000 k-points): 2.2 min on 4 vCPUs (Intel Xeon).", "r²SCAN single point with electric field gradients on a coarser k-mesh as a check (10 atoms, 968 k-points): 62 s on 4 vCPUs (Intel Xeon).", "r²SCAN single point (10 atoms, 432 k-points): 24 s on 4 vCPUs (AMD EPYC).", "Together these used 15 vCPU-minutes."]}}